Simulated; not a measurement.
{"formula": "C24H32CuN4O6", "space_group": "P-1", "property": "surface energy and band edges", "of": {"face": "(1 0 0)", "termination": "H (out of CH3), with H (out of CH2) at 0.76 Å, CH (out of CH2) at 1.07 Å, H at 1.32 Å, CO at 1.69 Å, CH2 (out of CH3) at 1.83 Å and H at 2.03 Å beneath it as cut"}, "method": {"name": "r²SCAN+rVV10 on a slab, with HSE06 for the band edges that are marked so", "program": "dft", "known_error": "Magnets with a gap are untested, and on ten faces of other crystals ionisation energies were on average 0.8 eV too low in r²SCAN and 0.4 eV off in HSE06, and up to 1.7 and 1.1 too low."}, "notes": ["The slab was started in the crystal's magnetic order, and no other was tried at the face.", "Layers, chains or molecules can stay where the learned potential left them, with forces under the limit, so the outer atoms' moves are unsure.", "The moments are sizes, for each element's outermost atoms, however deep those lie. Each is within a sphere whose radius is about 0.4 of its atom's shortest bond, so a change in that bond at the face changes the value by that alone.", "The cut isn't flat, but goes round some atoms.", "The cut breaks only hydrogen bonds, 2.1 H···O (1.74 Å) per nm², for the two new faces together.", "The slab's atoms weren't shaken in DFT, so any distortion that orders the orbitals at the face may have been missed. In our tests with a U on six faces whose ions have a choice of orbitals, shaking lowered two surface energies, by 12 and 23%.", "The slab is bare and stoichiometric. A learned potential (PET-OMat) chose its cut and starting positions, from which r²SCAN+rVV10 relaxed it, with its middle held. A reconstruction may have been missed.", "The remaining notes are on the crystal's structure and ground state.", "r²SCAN binds monovalent Cu in oxides too weakly against divalent Cu and the metal, by about 0.1 eV for each Cu atom in our test against measurement. So it makes Cu₂O unstable against CuO and Cu, though the real one is stable.", "Without a U, the gap in r²SCAN+rVV10 of a compound with moments on an open d shell can be several times too narrow.", "r²SCAN+rVV10 can choose the wrong magnetic order, or give one to a crystal that really has none."], "caution": "Some of these results are doubtful; see the notes after them.", "values": {"surface_energy_J_per_m2": 0.15, "ionisation_energy_eV": 5.18, "electron_affinity_eV": 3.3, "ionisation_energy_hse06_eV": 6.08, "electron_affinity_hse06_eV": 2.17, "gap_at_face_eV": 1.88, "tensile_surface_stress_averaged_over_directions_N_per_m": -0.1, "outer_atoms_move_out_from_slab_middle_A": {"H": 0.0}, "moment_within_spheres_of_topmost_atoms_μB": {"Cu": 0.66}, "their_moment_within_spheres_in_the_crystal_μB": {"Cu": 0.66}}, "structure": {"cell": {"a": 6.704, "b": 8.859, "c": 10.928, "alpha": 76.66, "beta": 75.77, "gamma": 71.54}, "sites": [["N", "2i", 0.0175, 0.7699, 0.0504], ["N", "2i", 0.1687, 0.5103, 0.112], ["H", "2i", 0.0103, 0.7174, 0.3305], ["H", "2i", 0.091, 0.745, 0.4628], ["H", "2i", 0.0723, 0.939, 0.573], ["H", "2i", 0.0861, 0.6946, 0.7356], ["H", "2i", 0.1493, 0.4143, 0.3912], ["H", "2i", 0.2292, 0.4414, 0.5247], ["H", "2i", 0.2795, 0.3996, 0.1291], ["H", "2i", 0.2983, 0.1152, 0.4531], ["H", "2i", 0.3285, 0.864, 0.6165], ["H", "2i", 0.296, 0.1277, 0.2019], ["H", "2i", 0.3538, 0.6699, 0.002], ["H", "2i", 0.3629, 0.134, 0.5948], ["H", "2i", 0.3474, 0.7082, 0.253], ["H", "2i", 0.4413, 0.1105, 0.8795], ["H", "2i", 0.4828, 0.5802, 0.6766], ["H", "2i", 0.5305, 0.1368, 0.19], ["Cu", "1a", 0, 0, 0], ["C", "2i", 0.0442, 0.2707, 0.5681], ["C", "2i", 0.0475, 0.4649, 0.8408], ["C", "2i", 0.0739, 0.9708, 0.7586], ["C", "2i", 0.0951, 0.4256, 0.4928], ["C", "2i", 0.143, 0.3004, 0.8807], ["C", "2i", 0.1646, 0.5694, 0.7669], ["C", "2i", 0.1811, 0.963, 0.6208], ["C", "2i", 0.1988, 0.6527, 0.0482], ["C", "2i", 0.235, 0.122, 0.5547], ["C", "2i", 0.3638, 0.2362, 0.8487], ["C", "2i", 0.3839, 0.504, 0.7345], ["C", "2i", 0.4813, 0.34, 0.7748], ["O", "2i", 0.1233, 0.0052, 0.2062], ["O", "2i", 0.1966, 0.9582, 0.8366], ["O", "2i", 0.3809, 0.2016, 0.196]], "relaxed_in": "r²SCAN+rVV10", "starting_structure": "a measured one from the Crystallography Open Database", "slab": {"atoms": 201, "thickness_A": 18.7, "surface_cell": {"a": 8.86, "b": 10.93, "gamma": 76.7}}}, "ground_state": {"method": "r²SCAN+rVV10", "program": "dft", "energy_above_hull_meV_per_atom": 126, "magnetic_order": "ferromagnetic", "kind_of_order_is_decided_in_this_method": false}, "notes_on_the_results": {"notes": ["Relaxing moves H atoms by up to 1.5 Å, so the values are of a face that has rearranged, and may no longer end as it was cut.", "The remaining notes are on the crystal's structure and ground state.", "Its volume ends 6% smaller than in the measured structure from which it began. The calculation leaves out thermal and zero-point expansion.", "The magnetic order is undecided, since the lowest states are too close to rank with confidence."]}, "run_times": {"this_property": ["The learned potential PET-OMat, first guess at the structure, which DFT may not use (67 atoms): 35 s on 4 vCPUs (AMD EPYC).", "The learned potential PET-OMat, screening and relaxations of candidate slabs, 6 runs: from 8 s (at most 96 atoms) to 22 min (at most 200 atoms, 8 faces) on 16 vCPUs, summing to 38 min.", "r²SCAN+rVV10 relaxation in a fixed cell, 8 runs (spin-polarised, cell with vacuum): from 2.0 min (201 atoms, 4 k-points, 8 steps) to 5.3 min (201 atoms, 6 k-points, 17 steps) on 16 vCPUs (AMD EPYC), summing to 32 min.", "r²SCAN+rVV10 single point, 15 runs (spin-polarised): from 18 s (67 atoms, 24 k-points) to 2.1 min (201 atoms, 6 k-points, cell with vacuum) on 16 vCPUs, summing to 13 min.", "r²SCAN+rVV10 single point with band energies, 5 runs (spin-polarised): from 14 s (67 atoms, 12 k-points, bands at 1 k-point) to 4.5 min (201 atoms, 6 k-points, bands at 17 k-points, cell with vacuum) on 16 vCPUs, summing to 14 min.", "HSE06 single point with band energies (67 atoms, 12 k-points, bands at 3 k-points, spin-polarised): 75 s on 16 vCPUs (AMD EPYC).", "HSE06 single point, 4 runs (134 atoms, spin-polarised, cell with vacuum): from 1.7 min (2 k-points) to 3.2 min (4 k-points) on 16 vCPUs (AMD EPYC), summing to 9.9 min.", "Together these used 29 vCPU-hours.", "These runs were for 4 cuts of its faces together."]}}